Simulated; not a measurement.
{"formula": "PbB4O7", "space_group": "Pmn2_1", "property": "self-trapping of a carrier as a small polaron", "of": {"carrier": "electron"}, "method": {"name": "r²SCAN supercell at one k-point, searched from several distortions in PBEsol, with the carrier's self-interaction avoided by taking its energy from an orbital of the distorted, neutral cell and its forces from a run with a twentieth of it, and corrected for the cell's size", "program": "VASP 6.6.1, with our DFT code for the permittivities, and pydefect 0.10.1 for the correction", "known_error": "In 34 cases in oxides and halides, of which only three were free holes, it agreed with measurement on whether a carrier traps itself."}, "notes": ["A starting distortion around a single atom was calculated for Pb, and for no other element.", "Only a few of the crystal's bonds and sites were distorted, so a trap elsewhere isn't ruled out.", "The values leave out spin–orbit coupling.", "The remaining notes are on the crystal's structure and ground state.", "The gap in r²SCAN is typically 20 to 30% too narrow, by our tests.", "With spin–orbit coupling a gap in r²SCAN is usually too narrow, so it needn't be nearer the real one than the gap without."], "caution": "Some of these results are doubtful; see the notes after them.", "values": {"trapping_energy_eV": 0.0}, "structure": {"cell": {"a": 10.858, "b": 4.46, "c": 4.249}, "sites": [["Pb", "2a", 0, 0.1962, 0], ["B", "4b", 0.1221, 0.6741, 0.4926], ["B", "4b", 0.2485, 0.8233, 0.9653], ["O", "2a", 0, 0.7641, 0.3852], ["O", "4b", 0.1367, 0.7304, 0.8245], ["O", "4b", 0.1446, 0.3609, 0.419], ["O", "4b", 0.2194, 0.872, 0.3197]], "relaxed_in": "r²SCAN", "starting_structure": "a measured one from the Crystallography Open Database"}, "ground_state": {"method": "r²SCAN", "program": "our DFT code", "energy_above_hull_meV_per_atom": 0, "magnetic_order": "none"}, "notes_on_the_results": {"notes": ["The supercell has 120 atoms, and its images lie 9.6 Å apart. In that cell, at one mean-value k-point, away from Γ, VASP relaxed three starting distortions with PBEsol, and then with r²SCAN the lowest that stayed localised and the likeliest that didn't. In r²SCAN, at that k-point, the undistorted cell's lowest empty orbital is 72% on Pb and 25% on O, counting only what lies within spheres about the atoms, which would miss much of it if it is s-like.", "No self-trapped electron was found. Held on a single Pb (one with 5 O neighbours), it costs 0.05 eV more than a free electron at the conduction-band bottom, and is on the verge of spreading out. So the trapping energy is given as 0, though that cost is within this method's error. A large polaron, wider than the cell, isn't ruled out."]}, "run_times": {"this_property": ["Our DFT code, r²SCAN single point (24 atoms, 60 k-points): 11 s on 4 vCPUs (AMD EPYC).", "Our DFT code, r²SCAN DFPT Γ-point phonons, permittivity and Born charges with their ground state (24 atoms, 60 k-points, further k-points of its own for the field's response): 50 s on 16 vCPUs (AMD EPYC).", "pydefect, finite-size charge corrections, 3 runs: 2 to 9 s each on 4 vCPUs (AMD EPYC), summing to 14 s."]}}